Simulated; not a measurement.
{"stack_from_the_bottom_up": "Cu(111) | HfSi2(001)", "subject": "The electrical resistance and the adhesion of a clean, sharp join of two conductors, as at the floor of a via in a chip's wiring.", "series": ["Sharp joins with Cu(111) (what changes is the other conductor, and with it the match of the lattices)", "Sharp joins with HfSi2(001) (what changes is the other conductor, and with it the match of the lattices)"], "method": {"structure": "Plane-wave PAW r²SCAN in our DFT code, at 0 K, with a smooth cutoff centred on 450 eV and no spin–orbit coupling. The slab has 179 atoms and 106 Å², with vacuum beyond it and a dipole correction. Its crystals share one plane lattice, at which each bulk was relaxed along the normal. Each lead's outer planes keep that bulk's spacing, and the upper ones move as one block. The rest was relaxed with 8 k-points in the plane and 0.2 eV of Gaussian smearing, without spin.", "search": "The learned potentials PET-MAD-XS and PET-MAD proposed forms, in 360 relaxations and short anneals. Those varied each crystal's translation and twin, and the number of each lead's atoms at its face (by whole formula units), which come from or go to its bulk. 2 of 2 independent searches ended within 0.01 J/m² of PET-MAD's lowest. r²SCAN relaxed 6 forms, and the lowest that kept both leads' crystals whole is given. The faces, their terminations and orientation, and the repeat were chosen, and not searched. The interfaces were kept sharp, so mixing and reaction weren't tried.", "resistance": "Landauer transmission at zero bias between two semi-infinite perfect crystals, from plane-wave PAW DFT in our DFT code, in r²SCAN, PBEsol, LAK (the meta-GGA of Lebeda, Aschebrock and Kümmel) and PBEsol+SOC (with spin–orbit coupling), all on one structure. The junction's potential comes from a slab of 334 atoms, with about 15 Å or more of each crystal, k-points that span 38 Å or more, a Gaussian smearing of 0.1 eV and no search for lower electronic states. Each crystal's potential comes from a bulk run of its own. The plane waves fade out smoothly around 450 eV in r²SCAN, 360 eV in PBEsol, 570 eV in LAK and 360 eV in PBEsol+SOC. The conductance per area, G, is averaged over the electrons' energies at 300 K, with the atoms at rest, and is summed over 42 inequivalent k-points in r²SCAN, on a fixed mesh of 10×8. With G₁ and G₂ the perfect crystals' ballistic conductances, the specific resistance is 1/G − (1/G₁ + 1/G₂)/2, a formula that takes the arriving electrons' directions to be randomised. 1 fΩ m² is 10⁻¹⁵ Ω m².", "adhesion": "The work of adhesion parts two materials. A bare lead is left with a perfect, pure face, for which any atoms come from or go to its bulk. Each half keeps the stack's plane lattice, and was shaken and relaxed by r²SCAN, with no search for reconstructions. The energies are single points with 16 k-points and 0.15 eV of smearing, extrapolated to none, each with a search for lower electronic states, which tries other magnetic orders in r²SCAN only. PBEsol and RPBE use r²SCAN's structures, scaled evenly to their own mean volume of the two leads."}, "checks_and_errors": {"resistance": "This method missed its lab check. On sharp joins of 27 pairs of elemental metals, the main method differed from the resistances measured in cold, mostly sputtered multilayers by a factor of 1.8 on average, with 16 too high, and several off by over threefold. A magnet counted by a quarter of the sum of its two spins' resistances. Without the 4 pairs that mix most in those samples the mean factor was 1.6. Where two pairs' measurements differ by over 75%, it ordered them rightly 83% of the time. Through a layer of h-BN it was many orders of magnitude under the one measurement, whose transferred sheet may not have been in clean contact. We found no usable measurement for a conducting liner, a residue or a compound's join. As a second code, SIESTA with TBtrans repeated 88 of our smaller junctions in PBEsol, on the same structures and by the same formula. Of those, 53 had a liner or residue, and 81 were drawn at random. It gave no result on 2 more. It hadn't finished 2 more. Our DFT code's whole resistance differed from SIESTA's by a median 1.9%, and by at most 17%.", "adhesion": "Works of adhesion missed our lab check, on 12 similar pairs, nearly all with Cu. Clean cells at 0 K differed from the measurements, most of which were made hot, by 99% of their size on average (10 too high).", "our_tests_of_these_stacks": "In 12 stacks, longer leads with refined k-points moved the resistance by under 4%, but by 9% through graphene. In eight, denser k-points moved the work by under 1%. Relaxing 4 Å more of each lead moved the work by up to 3%, and the resistance by up to 4% in six joins and by 5, 9 and 21% through three crystalline films. In 12 joins drawn at random, a search of twice the effort from another seed found a form over 0.01 J/m² lower once, by 0.02 J/m². Another orientation can change both values far more. ", "limits": "A real join is often rough, mixed or contaminated. A small repeat has no widely spaced misfit dislocations, and fixes the crystals' orientation and strain."}, "layers_in_r²SCAN": {"lower Cu": {"crystal": "fcc", "surface_cells": 19, "principal_strains_in_the_plane_percent": [1.9, -1.2], "strain_along_the_normal_percent": -0.3}, "upper HfSi2": {"crystal": "C49", "axes_of_its_indices_A": [3.7, 14.6, 3.6], "surface_cells": 4, "principal_strains_in_the_plane_percent": [1.2, -1.9], "strain_along_the_normal_percent": 0.3, "least_angle_between_its_closest_rows_and_those_of_the_crystal_below_deg": 1}, "atoms_added_to_the_lower_and_the_upper_lead's_perfect_face": [0, 0]}, "resistance": {"by_method": {"r²SCAN": {"specific_resistance_fOhm_m2": 5.27, "conductance_per_fOhm_m2": 0.1435, "perfect_crystal's_ballistic_conductance_per_fOhm_m2": {"lower Cu": 1.12, "upper HfSi2": 0.399}, "percent_of_channels_reflected": {"lower Cu": 87.2, "upper HfSi2": 64.0}, "percent_that_must_reflect_for_want_of_a_channel_at_the_same_wavevector_of_this_cell": {"lower Cu": 65.0, "upper HfSi2": 1.0}, "change_in_the_resistance_on_every_other_k_point_percent": 4.1}, "PBEsol": {"specific_resistance_fOhm_m2": 5.09, "conductance_per_fOhm_m2": 0.1481, "perfect_crystal's_ballistic_conductance_per_fOhm_m2": {"lower Cu": 1.12, "upper HfSi2": 0.413}, "percent_of_channels_reflected": {"lower Cu": 86.8, "upper HfSi2": 64.1}, "percent_that_must_reflect_for_want_of_a_channel_at_the_same_wavevector_of_this_cell": {"lower Cu": 63.0, "upper HfSi2": 0.0}, "change_in_the_resistance_on_every_other_k_point_percent": 5.1}, "LAK": {"specific_resistance_fOhm_m2": 5.31, "conductance_per_fOhm_m2": 0.1434, "perfect_crystal's_ballistic_conductance_per_fOhm_m2": {"lower Cu": 1.12, "upper HfSi2": 0.41}, "percent_of_channels_reflected": {"lower Cu": 87.2, "upper HfSi2": 65.0}, "percent_that_must_reflect_for_want_of_a_channel_at_the_same_wavevector_of_this_cell": {"lower Cu": 63.0, "upper HfSi2": 0.0}, "change_in_the_resistance_on_every_other_k_point_percent": 5.0}, "PBEsol+SOC": {"specific_resistance_fOhm_m2": 5.19, "conductance_per_fOhm_m2": 0.1457, "perfect_crystal's_ballistic_conductance_per_fOhm_m2": {"lower Cu": 1.12, "upper HfSi2": 0.408}, "percent_of_channels_reflected": {"lower Cu": 87.0, "upper HfSi2": 64.3}, "percent_that_must_reflect_for_want_of_a_channel_at_the_same_wavevector_of_this_cell": {"lower Cu": 64.0, "upper HfSi2": 0.0}, "change_in_the_resistance_on_every_other_k_point_percent": 3.5}}, "range_across_methods_as_percent_of_their_mean": 4.1, "what_it_adds_to_a_via_of_10_by_10_nm_in_r²SCAN_ohm": 52.7, "specific_resistance_if_the_join_scattered_every_electron_at_random_from_r²SCAN's_leads_fOhm_m2": 1.7}, "adhesion": {"lower Cu | upper HfSi2": {"work_of_adhesion_J_m2": {"r²SCAN": 2.37, "PBEsol": 2.6, "RPBE": 1.78}, "work_functions_of_the_parted_faces_in_r²SCAN_eV": {"lower half": 4.84, "upper half": 4.39}}}, "other_low_forms": [{"r²SCAN_energy_over_the_given_form_J_m2": 0.033, "atoms_added_to_the_lower_and_the_upper_lead's_perfect_face": [-2, 0], "r²SCAN_specific_resistance_fOhm_m2": 5.17, "doubts": ["Some of these results are doubtful; see the notes after them."], "notes_on_the_results": {"doubts": ["In r²SCAN: a crystal's potential in the slab strays from its bulk's by over 0.15 eV somewhere, so the slab may be too short."]}}], "bonds_and_charges_in_r²SCAN": {"lower Cu | upper HfSi2": {"spacing_of_the_two_first_layers_A": 2.05, "their_ranges_of_heights_A": [1.25, 0.33], "pairs_of_the_two_materials": {"Cu-Si": {"shortest_A": 2.23, "within_2.92_A": {"per_nm2": 22.7, "mean_A": 2.47}}, "Cu-Hf": {"shortest_A": 2.57, "within_3.32_A": {"per_nm2": 16.0, "mean_A": 2.92}}}, "atoms_at_the_interface": {"lower Cu": {"Cu": {"atoms": 19, "mean_bader_charge_e": -0.1}}, "upper HfSi2": {"Hf": {"atoms": 4, "mean_bader_charge_e": 1.5}, "Si": {"atoms": 8, "mean_bader_charge_e": -0.46}}}}, "the leads' deeper relaxed planes": {"lower Cu": {"Cu": {"atoms": 38, "mean_bader_charge_e": 0.0}}, "upper HfSi2": {"Hf": {"atoms": 12, "mean_bader_charge_e": 1.48}, "Si": {"atoms": 24, "mean_bader_charge_e": -0.75}}}, "net_bader_charge_e_per_nm2": {"lower Cu": -1.9, "upper HfSi2": 1.9}}, "notes": ["In r²SCAN, PBEsol, LAK and PBEsol+SOC: a crystal's potential in the slab strays from its bulk's by over 0.15 eV somewhere, so the slab may be too short."], "structure": {"about": "The relaxed slab. Its first 38 atoms and its next 36 are perfect crystal, which the lower and the upper lead continue.", "cell_A": [[9.1212, 0.0, 0.0], [-0.6952, 11.614, 0.0], [0.0, 0.0, 35.0]], "atoms_A": [["Cu", 4.938, 4.206, 8.559], ["Cu", 4.312, 6.651, 8.559], ["Cu", 3.685, 9.096, 8.559], ["Cu", 3.059, 11.541, 8.559], ["Cu", 3.127, 2.372, 8.559], ["Cu", 2.501, 4.817, 8.559], ["Cu", 1.875, 7.262, 8.559], ["Cu", 1.248, 9.707, 8.559], ["Cu", 1.317, 0.538, 8.559], ["Cu", 0.691, 2.984, 8.559], ["Cu", 0.064, 5.429, 8.559], ["Cu", 8.559, 7.874, 8.559], ["Cu", 7.933, 10.319, 8.559], ["Cu", 8.001, 1.15, 8.559], ["Cu", 7.375, 3.595, 8.559], ["Cu", 6.748, 6.04, 8.559], ["Cu", 6.122, 8.485, 8.559], ["Cu", 5.496, 10.93, 8.559], ["Cu", 5.564, 1.761, 8.559], ["Cu", 3.892, 5.258, 6.5], ["Cu", 3.266, 7.703, 6.5], ["Cu", 2.639, 10.148, 6.5], ["Cu", 2.708, 0.979, 6.5], ["Cu", 2.082, 3.424, 6.5], ["Cu", 1.455, 5.869, 6.5], ["Cu", 0.829, 8.314, 6.5], ["Cu", 0.202, 10.759, 6.5], ["Cu", 0.271, 1.59, 6.5], ["Cu", 8.766, 4.035, 6.5], ["Cu", 8.14, 6.48, 6.5], ["Cu", 7.513, 8.925, 6.5], ["Cu", 6.887, 11.37, 6.5], ["Cu", 6.955, 2.201, 6.5], ["Cu", 6.329, 4.646, 6.5], ["Cu", 5.703, 7.091, 6.5], ["Cu", 5.076, 9.536, 6.5], ["Cu", 5.145, 0.367, 6.5], ["Cu", 4.519, 2.812, 6.5], ["Hf", 7.518, 8.821, 24.191], ["Hf", 5.412, 5.918, 24.191], ["Hf", 3.305, 3.014, 24.191], ["Hf", 1.198, 0.111, 24.191], ["Si", 8.179, 6.118, 24.191], ["Si", 6.073, 3.215, 24.191], ["Si", 3.966, 0.311, 24.191], ["Si", 1.165, 9.022, 24.191], ["Si", 2.47, 5.848, 24.191], ["Si", 0.363, 2.945, 24.191], ["Si", 7.378, 0.041, 24.191], ["Si", 4.576, 8.752, 24.191], ["Hf", 0.767, 4.87, 26.017], ["Hf", 7.782, 1.966, 26.017], ["Hf", 4.98, 10.677, 26.017], ["Hf", 2.874, 7.773, 26.017], ["Si", 0.106, 7.572, 26.017], ["Si", 7.121, 4.669, 26.017], ["Si", 5.014, 1.765, 26.017], ["Si", 2.212, 10.476, 26.017], ["Si", 5.816, 7.843, 26.017], ["Si", 3.709, 4.939, 26.017], ["Si", 1.603, 2.036, 26.017], ["Si", 7.922, 10.746, 26.017], ["Hf", 7.518, 8.821, 27.844], ["Hf", 5.412, 5.918, 27.844], ["Hf", 3.305, 3.014, 27.844], ["Hf", 1.198, 0.111, 27.844], ["Si", 8.179, 6.118, 27.844], ["Si", 6.073, 3.215, 27.844], ["Si", 3.966, 0.311, 27.844], ["Si", 1.165, 9.022, 27.844], ["Si", 2.47, 5.848, 27.844], ["Si", 0.363, 2.945, 27.844], ["Si", 7.378, 0.041, 27.844], ["Si", 4.576, 8.752, 27.844], ["Cu", 8.196, 1.139, 14.787], ["Cu", 7.587, 3.502, 14.984], ["Cu", 6.96, 5.889, 14.742], ["Cu", 6.066, 8.301, 14.763], ["Cu", 5.149, 10.621, 15.621], ["Cu", 5.697, 1.523, 15.008], ["Cu", 5.15, 4.007, 14.785], ["Cu", 4.331, 6.512, 14.636], ["Cu", 3.569, 8.959, 14.662], ["Cu", 2.987, 11.354, 14.692], ["Cu", 3.331, 2.115, 14.5], ["Cu", 2.763, 4.63, 14.67], ["Cu", 1.871, 7.187, 14.862], ["Cu", 1.121, 9.633, 14.715], ["Cu", 1.389, 0.414, 14.367], ["Cu", 0.995, 2.79, 14.646], ["Cu", 0.446, 5.116, 15.454], ["Cu", 8.607, 7.71, 14.809], ["Cu", 7.807, 10.32, 14.773], ["Cu", 7.029, 2.148, 12.812], ["Cu", 6.443, 4.562, 12.692], ["Cu", 5.781, 6.976, 12.667], ["Cu", 5.122, 9.491, 12.747], ["Cu", 5.212, 0.289, 12.792], ["Cu", 4.655, 2.723, 12.616], ["Cu", 4.011, 5.134, 12.602], ["Cu", 3.303, 7.583, 12.651], ["Cu", 2.64, 10.034, 12.632], ["Cu", 2.796, 0.849, 12.486], ["Cu", 2.196, 3.321, 12.597], ["Cu", 1.522, 5.751, 12.794], ["Cu", 0.884, 8.183, 12.685], ["Cu", 0.182, 10.602, 12.564], ["Cu", 0.298, 1.533, 12.559], ["Cu", 8.86, 3.988, 12.83], ["Cu", 8.245, 6.388, 12.672], ["Cu", 7.546, 8.818, 12.768], ["Cu", 6.911, 11.32, 12.69], ["Cu", 6.001, 3.175, 10.619], ["Cu", 5.367, 5.612, 10.587], ["Cu", 4.725, 8.063, 10.64], ["Cu", 4.096, 10.507, 10.644], ["Cu", 4.197, 1.329, 10.578], ["Cu", 3.554, 3.762, 10.571], ["Cu", 2.908, 6.197, 10.622], ["Cu", 2.282, 8.645, 10.596], ["Cu", 1.634, 11.073, 10.554], ["Cu", 1.723, 1.937, 10.564], ["Cu", 1.093, 4.385, 10.642], ["Cu", 0.495, 6.809, 10.626], ["Cu", -0.174, 9.229, 10.598], ["Cu", 9.015, 0.1, 10.581], ["Cu", 8.395, 2.584, 10.619], ["Cu", 7.803, 4.999, 10.638], ["Cu", 7.163, 7.442, 10.626], ["Cu", 6.528, 9.886, 10.651], ["Cu", 6.597, 0.739, 10.658], ["Hf", 7.479, 8.855, 17.024], ["Hf", 5.396, 5.896, 16.997], ["Hf", 3.264, 3.044, 16.941], ["Hf", 1.217, 0.106, 16.909], ["Si", 8.119, 6.186, 16.907], ["Si", 6.046, 3.213, 16.889], ["Si", 4.032, 0.347, 16.886], ["Si", 1.15, 8.943, 16.897], ["Si", 2.534, 5.8, 16.692], ["Si", 0.295, 2.933, 16.754], ["Si", 7.569, -0.003, 16.731], ["Si", 4.668, 8.566, 16.712], ["Hf", 0.77, 4.862, 18.68], ["Hf", 7.794, 1.95, 18.683], ["Hf", 5.034, 10.655, 18.669], ["Hf", 2.895, 7.738, 18.659], ["Si", 0.107, 7.567, 18.677], ["Si", 7.114, 4.658, 18.67], ["Si", 5.02, 1.766, 18.634], ["Si", 2.246, 10.455, 18.606], ["Si", 5.769, 7.865, 18.714], ["Si", 3.621, 4.971, 18.683], ["Si", 1.531, 2.083, 18.65], ["Si", 7.92, 10.794, 18.71], ["Hf", 7.513, 8.833, 20.532], ["Hf", 5.384, 5.923, 20.525], ["Hf", 3.284, 3.014, 20.515], ["Hf", 1.205, 0.125, 20.514], ["Si", 8.171, 6.112, 20.527], ["Si", 6.071, 3.216, 20.52], ["Si", 3.98, 0.299, 20.5], ["Si", 1.178, 9.024, 20.506], ["Si", 2.448, 5.852, 20.521], ["Si", 0.357, 2.945, 20.513], ["Si", 7.38, 0.049, 20.525], ["Si", 4.557, 8.764, 20.519], ["Hf", 0.767, 4.864, 22.349], ["Hf", 7.788, 1.965, 22.349], ["Hf", 4.989, 10.673, 22.346], ["Hf", 2.88, 7.768, 22.345], ["Si", 0.103, 7.578, 22.351], ["Si", 7.111, 4.671, 22.351], ["Si", 5.007, 1.766, 22.347], ["Si", 2.213, 10.48, 22.346], ["Si", 5.801, 7.851, 22.356], ["Si", 3.691, 4.941, 22.355], ["Si", 1.591, 2.043, 22.355], ["Si", 7.92, 10.757, 22.356]]}, "run_times": ["r²SCAN relaxation of a bulk crystal, in our DFT code (1 atoms): 5 s on 8 vCPUs (AMD EPYC).", "r²SCAN relaxation of a bulk crystal, in our DFT code (6 atoms): 14 s on 16 vCPUs (AMD EPYC).", "r²SCAN relaxation of the bulk crystals on their common plane lattice, in our DFT code (1 atoms): 75 s on 16 vCPUs (Intel Xeon).", "search for the stack's forms with the learned potentials PET-MAD-XS and PET-MAD, 2 runs (179 atoms): 925 to 967 s each on 16 vCPUs (AMD EPYC).", "r²SCAN relaxation of the stack, in our DFT code, 6 runs (176 to 179 atoms): 254 to 687 s each on 32 vCPUs (AMD EPYC, Intel Xeon).", "r²SCAN single point of a strained bulk crystal, in our DFT code (1 atoms): 59 s on 16 vCPUs (Intel Xeon).", "r²SCAN single point, in our DFT code, 2 runs (177 to 179 atoms): 81 to 86 s each on one H100.", "r²SCAN relaxation of one of the parted halves, in our DFT code, 2 runs (84 to 95 atoms): 176 s each on 16 vCPUs (Intel Xeon).", "r²SCAN single point, in our DFT code, 2 runs (84 to 95 atoms): 562 to 880 s each on 16 vCPUs (AMD EPYC).", "PBEsol relaxation of a bulk crystal, in our DFT code (1 atoms): 5 s on 8 vCPUs (AMD EPYC).", "PBEsol relaxation of a bulk crystal, in our DFT code (6 atoms): 24 s on 16 vCPUs (Intel Xeon).", "PBEsol single point, in our DFT code, 2 runs (84 to 95 atoms): 384 to 453 s each on 16 vCPUs (AMD EPYC).", "RPBE relaxation of a bulk crystal, in our DFT code (1 atoms): 5 s on 8 vCPUs (AMD EPYC).", "RPBE relaxation of a bulk crystal, in our DFT code (6 atoms): 60 s on 16 vCPUs (Intel Xeon).", "RPBE single point, in our DFT code (95 atoms): 701 s on 16 vCPUs (AMD EPYC).", "RPBE single point, in our DFT code, in which at least one calculation stopped for want of memory: 394 s on 16 vCPUs (AMD EPYC).", "RPBE single point, in our DFT code (84 atoms): 685 s on 32 vCPUs (Intel Xeon).", "PBEsol single point, in our DFT code (179 atoms): 46 s on one H100.", "RPBE single point, in our DFT code (179 atoms): 50 s on one H100.", "r²SCAN transmission in our DFT code, 2 runs (332 to 334 atoms): 161 to 184 s each on one H100.", "PBEsol transmission in our DFT code (334 atoms): 152 s on one H100.", "LAK transmission in our DFT code (334 atoms): 266 s on one H100.", "PBEsol+SOC transmission in our DFT code (334 atoms): 1,023 s on one H100."]}